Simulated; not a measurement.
{"material": "monolayer Sb₂Te₃ on Co(0001)", "family": "contacts to monolayer semiconductors", "design": {"channel": "Sb2Te3", "contact": "Co", "face": null}, "system": "monolayer Sb₂Te₃ on Co(0001)", "channel": "Sb₂Te₃", "contact": "Co", "contact_structure": "hcp", "contact_face": "(0001)", "method": "One unstrained sheet on a slab of the contact, relaxed in r²SCAN+rVV10 by our DFT code, with 0.1 eV of Gaussian smearing, from a structure that the learned potential PET-MAD had chosen and relaxed. The free sheet's HSE06 band edges, with spin–orbit shifts from r²SCAN in VASP, are placed by the electrostatic potential at the sheet's innermost atoms. The values are the cells' weighted mean.", "check_against_measurements": {"summary": "Against published spectra of 18 monolayers on clean conductors (such as those of Bruix et al.), hole barriers were 0.20 eV off (root mean square, and 0.64 at worst), and the change from one channel to another 0.13 eV off, while three monolayer transistors' electron barriers (Xing et al. and Liu et al.) were 0.16 to 0.63 eV under the calculated ones. The change from one contact to another is much less sure: in those spectra it was 0.23 eV off, no better than predicting no change (0.20), and in devices, mostly of thicker flakes that were calculated as one sheet, it was 0.34 eV off against 0.42, a gain that rests on one laboratory's series, with only 5 of 14 large calculated changes measured at half their size or more. One more measured contact gave no result, as its relaxation didn't settle. A later comparison, with one spectrum each of MoSSe, WSSe, PtTe₂, phosphorene, arsenene and PbI₂ (such as that of Sakano et al.), was worse: their hole barriers were 0.38 eV off (0.73 for phosphorene), and a change of channel 0.41 eV, against 0.73 for predicting none. Beyond those, only the dichalcogenides of Mo and W, PtSe₂, InSe and GaSe were compared. The other properties, the metallic compounds and most of the other contacts weren't.", "properties": {"electron barrier": {"bar": "missed, with an error of 0.23 eV in a change of contact in spectra, against 0.20 for predicting no change, though it met the bar in devices and, over all the spectra, for a change of channel", "least_change_taken_as_resolved": "0.45 eV"}, "hole barrier": {"bar": "missed, with an error of 0.23 eV in a change of contact in spectra, against 0.20 for predicting no change, though it met the bar in devices and, over all the spectra, for a change of channel", "least_change_taken_as_resolved": "0.45 eV"}}, "failed": {"a barrier's change between two contacts, against spectra": "an error in a change of 0.23 eV, against a bar of 0.40 and 0.20 for predicting no change, though it beat that against devices"}}, "limits": "This is an ideal, clean and static contact to an undoped sheet, unlike a metal that is evaporated straight onto one. The free sheet's edges are moved rigidly, which leaves out the contact's screening of the gap and the mixing of their states. Barriers read from transistors can be far lower. Only pure Fe, Co and Ni have spin, and no charge density wave is looked for, though a contact's free top layer can relax into one. The sheet can shift one thin slab's work function by up to about 0.3 eV.", "caution": "Some of these results are doubtful; see the notes after them.", "definitions": "The electron barrier is the sheet's conduction edge less the Fermi level, and the hole barrier the Fermi level less its valence edge. The spacing is between the two facing planes of atoms. The work of separation parts the two without letting either relax.", "free_sheet": {"structure": "quintuple layer", "lattice_A": [4.263, 4.263], "ionisation_energy_eV": 5.16, "electron_affinity_eV": 4.426}, "values": {"electron_barrier_eV": -0.35, "hole_barrier_eV": 1.084, "work_function_of_slab_underside_eV": 5.093, "vacuum_level_change_on_adding_sheet_eV": -0.8, "rigid_work_of_separation_J_per_m2": 1.39, "spacing_between_outer_planes_A": 2.257}, "cells": [{"contact_thickness": "5 planes", "contact_strains": [-0.0009, -0.0009], "area_A2": 15.74, "weight": 0.5, "values": {"electron_barrier_eV": -0.34, "hole_barrier_eV": 1.074, "work_function_of_slab_underside_eV": 5.087, "vacuum_level_change_on_adding_sheet_eV": -0.783, "rigid_work_of_separation_J_per_m2": 1.387, "spacing_between_outer_planes_A": 2.251}, "largest_force_eV_per_A": 0.02, "structure_from_learned_potential": {"cell_A": [[4.263, 0.0, 0.0], [-2.132, 3.692, 0.0], [0.0, 0.0, 31.36]], "symbols": ["Sb", "Sb", "Te", "Te", "Te", "Co", "Co", "Co", "Co", "Co", "Co", "Co", "Co", "Co", "Co", "Co", "Co", "Co", "Co", "Co"], "positions_A": [[1.423, 2.453, 18.678], [1.422, 4.918, 22.658], [3.559, 3.689, 20.597], [1.426, 2.46, 24.36], [1.426, 4.917, 16.798], [0.006, -0.005, 14.679], [2.129, 1.228, 14.681], [0.001, 2.467, 14.682], [3.553, 1.231, 12.779], [1.421, 2.461, 12.779], [-0.711, 3.692, 12.779], [0.0, 0.0, 10.833], [2.132, 1.231, 10.833], [0.0, 2.461, 10.833], [3.553, 1.231, 8.886], [1.421, 2.461, 8.886], [-0.711, 3.692, 8.886], [0.0, 0.0, 7.0], [2.132, 1.231, 7.0], [0.0, 2.461, 7.0]]}, "structure_after_dft": {"cell_A": [[4.263, 0.0, 0.0], [-2.132, 3.692, 0.0], [0.0, 0.0, 31.36]], "symbols": ["Sb", "Sb", "Te", "Te", "Te", "Co", "Co", "Co", "Co", "Co", "Co", "Co", "Co", "Co", "Co", "Co", "Co", "Co", "Co", "Co"], "positions_A": [[1.422, 2.458, 18.878], [1.422, 4.919, 22.856], [3.554, 3.688, 20.842], [1.423, 2.457, 24.567], [1.422, 4.919, 17.024], [0.009, -0.008, 14.773], [2.12, 1.228, 14.773], [0.003, 2.473, 14.773], [3.553, 1.231, 12.821], [1.421, 2.461, 12.821], [-0.711, 3.692, 12.821], [0.0, 0.0, 10.794], [2.132, 1.231, 10.794], [0.0, 2.461, 10.794], [3.553, 1.231, 8.764], [1.421, 2.461, 8.764], [-0.711, 3.692, 8.764], [0.0, 0.0, 6.826], [2.132, 1.231, 6.826], [0.0, 2.461, 6.826]]}}, {"contact_thickness": "6 planes", "contact_strains": [-0.0009, -0.0009], "area_A2": 15.74, "weight": 0.5, "values": {"electron_barrier_eV": -0.359, "hole_barrier_eV": 1.093, "work_function_of_slab_underside_eV": 5.099, "vacuum_level_change_on_adding_sheet_eV": -0.818, "rigid_work_of_separation_J_per_m2": 1.392, "spacing_between_outer_planes_A": 2.263}, "largest_force_eV_per_A": 0.032, "structure_from_learned_potential": {"cell_A": [[4.263, 0.0, 0.0], [-2.132, 3.692, 0.0], [0.0, 0.0, 33.298]], "symbols": ["Sb", "Sb", "Te", "Te", "Te", "Co", "Co", "Co", "Co", "Co", "Co", "Co", "Co", "Co", "Co", "Co", "Co", "Co", "Co", "Co", "Co", "Co", "Co"], "positions_A": [[1.424, 2.455, 20.617], [1.429, 4.921, 24.596], [3.564, 3.692, 22.537], [1.433, 2.464, 26.298], [1.427, 4.917, 18.737], [0.006, -0.005, 16.619], [2.129, 1.228, 16.621], [0.002, 2.467, 16.622], [3.553, 1.231, 14.719], [1.421, 2.461, 14.719], [-0.711, 3.692, 14.719], [0.0, 0.0, 12.773], [2.132, 1.231, 12.773], [0.0, 2.461, 12.773], [3.553, 1.231, 10.834], [1.421, 2.461, 10.834], [-0.711, 3.692, 10.834], [0.0, 0.0, 8.886], [2.132, 1.231, 8.886], [0.0, 2.461, 8.886], [3.553, 1.231, 7.0], [1.421, 2.461, 7.0], [-0.711, 3.692, 7.0]]}, "structure_after_dft": {"cell_A": [[4.263, 0.0, 0.0], [-2.132, 3.692, 0.0], [0.0, 0.0, 33.298]], "symbols": ["Sb", "Sb", "Te", "Te", "Te", "Co", "Co", "Co", "Co", "Co", "Co", "Co", "Co", "Co", "Co", "Co", "Co", "Co", "Co", "Co", "Co", "Co", "Co"], "positions_A": [[1.426, 2.459, 20.854], [1.426, 4.921, 24.832], [3.559, 3.69, 22.816], [1.427, 2.459, 26.54], [1.426, 4.921, 18.996], [0.007, -0.006, 16.733], [2.124, 1.228, 16.733], [0.002, 2.47, 16.733], [3.553, 1.231, 14.799], [1.421, 2.461, 14.799], [-0.711, 3.692, 14.799], [0.0, 0.0, 12.728], [2.132, 1.231, 12.728], [0.0, 2.461, 12.728], [3.553, 1.231, 10.765], [1.421, 2.461, 10.765], [-0.711, 3.692, 10.765], [0.0, 0.0, 8.699], [2.132, 1.231, 8.699], [0.0, 2.461, 8.699], [3.553, 1.231, 6.773], [1.421, 2.461, 6.773], [-0.711, 3.692, 6.773]]}}], "notes_on_the_results": {"notes": ["in the slab's own method the sheet's conduction edge lies at −0.12 eV from the Fermi level, so with 0.1 eV of smearing electrons enter that band and hold the Fermi level there; the electron barrier uses HSE06's edge with its spin–orbit shift, which lies at −0.23 eV from that one", "a negative electron barrier means that there is none, and its size is overstated, by up to 0.23 eV, since in the slab's own method, which has no spin–orbit coupling, that band begins to fill so much later", "the sheet is chemically bound, by over 1 J/m², so mixed states may lie in its gap, and the barriers only say where the free sheet's edges would lie"]}, "run_times": ["starting structure from the learned potential PET-MAD, 2 runs (20 to 23 atoms): 23 to 24 s each on 16 vCPUs (AMD EPYC).", "r²SCAN+rVV10 relaxation in our DFT code, 2 runs (20 to 23 atoms): 219 to 284 s each on 16 vCPUs (AMD EPYC).", "r²SCAN+rVV10 single point in our DFT code, 2 runs (20 to 23 atoms): 229 to 273 s each on 16 vCPUs (AMD EPYC).", "r²SCAN+rVV10 single points on the whole and its two parts in our DFT code, 2 runs (20 to 23 atoms): 201 to 236 s each on 16 vCPUs (AMD EPYC)."]}